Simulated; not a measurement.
{"formula": "RbLaO2", "space_group": "R-3m", "property": "Seebeck coefficient against doping and temperature", "of": {"carriers": "electrons"}, "method": {"name": "Boltzmann equation at a constant relaxation time, on r²SCAN's bands with spin–orbit coupling", "program": "The DFT code and BoltzTraP2 26.3.1", "known_error": "In our only tests with gaps over 1 eV in r²SCAN, on three oxides and TiCoSb, whose gaps reach 2.2 eV, it fell short of all 14 measured coefficients, typically by a third."}, "notes": ["BoltzTraP2 interpolated the bands from 167 k-points that symmetry leaves distinct, and misses further points near the edges by about 1 meV.", "Each mass is that of one parabolic band with as many electrons and the same conductivity or Seebeck coefficient.", "The values without an axis are for grains of all orientations side by side.", "While one sign of carrier conducts, the coefficient depends on how the relaxation time changes with energy, and not on its length. The second set of values has scattering in proportion to the density of states, which in doped crystals missed measurements by more, nearly always falling short, and sometimes had the wrong sign.", "Doping only moves the Fermi level in the static crystal's bands, which is crude at 10²¹ per cm³. Phonon drag and polarons are left out, and whether the crystal can be so doped or so heated isn't calculated.", "The remaining notes are on the crystal's structure and ground state.", "The gap in r²SCAN is typically 20 to 30% too narrow, by our tests."], "caution": "Some of these results are doubtful; see the notes after them.", "structure": {"cell": {"a": 3.738, "c": 19.607}, "sites": [["Rb", "3a", 0, 0, 0], ["La", "3b", 0, 0, 0.5], ["O", "6c", 0, 0, 0.2275]], "relaxed_in": "r²SCAN", "starting_structure": "a measured one from the Crystallography Open Database"}, "values": {"net_doping_per_cm3": [1e+18, 1e+19, 1e+20, 1e+21], "seebeck_coefficient_microvolt_per_K": {"300 K": [-548, -351, -167, -46], "600 K": [-639, -441, -248, -91], "900 K": [-694, -496, -300, -128]}, "seebeck_coefficient_with_scattering_by_density_of_states_microvolt_per_K": {"300 K": [-499, -303, -128, -27], "600 K": [-590, -392, -202, -56], "900 K": [-642, -444, -250, -84]}, "seebeck_coefficient_by_axis_microvolt_per_K": {"a": {"300 K": [-548, -351, -166, -46], "600 K": [-638, -440, -247, -90], "900 K": [-693, -495, -299, -127]}, "c": {"300 K": [-549, -352, -167, -47], "600 K": [-640, -442, -249, -91], "900 K": [-695, -497, -302, -129]}}, "conductivity_over_relaxation_time_1e18_per_ohm_m_s": {"300 K": [0.04, 0.4, 4.0, 38], "600 K": [0.039, 0.39, 3.9, 37], "900 K": [0.038, 0.38, 3.8, 37]}, "conductivity_over_relaxation_time_by_axis_1e18_per_ohm_m_s": {"a": {"300 K": [0.038, 0.38, 3.8, 35], "600 K": [0.037, 0.37, 3.7, 35], "900 K": [0.036, 0.36, 3.6, 34]}, "c": {"300 K": [0.044, 0.44, 4.4, 42], "600 K": [0.043, 0.43, 4.3, 42], "900 K": [0.043, 0.43, 4.2, 41]}}, "fermi_level_above_the_conduction_band_bottom_eV": {"300 K": [-0.1, -0.04, 0.04, 0.23], "600 K": [-0.25, -0.13, 0.0, 0.22], "900 K": [-0.43, -0.25, -0.06, 0.2]}, "conductivity_mass_in_electron_masses": {"300 K": [0.7, 0.7, 0.71, 0.75], "600 K": [0.72, 0.72, 0.72, 0.76], "900 K": [0.74, 0.74, 0.74, 0.77]}, "seebeck_mass_in_electron_masses": {"300 K": [1.5, 1.5, 1.5, 1.6], "600 K": [1.5, 1.5, 1.5, 1.6], "900 K": [1.6, 1.6, 1.6, 1.6]}, "highest_power_factor_over_relaxation_time_1e10_W_per_m_K2_s": {"300 K": 11, "600 K": 32, "900 K": 60}, "doping_at_that_power_factor_per_cm3": {"300 K": 2e+20, "600 K": 5e+20, "900 K": 1e+21}, "seebeck_coefficient_at_that_power_factor_microvolt_per_K": {"300 K": -130, "600 K": -132, "900 K": -128}, "gap_of_these_bands_eV": 3.79}, "ground_state": {"method": "r²SCAN", "program": "dft", "energy_above_hull_meV_per_atom": 0, "magnetic_order": "none"}, "notes_on_the_results": {"notes": ["The bands have a gap of 3.79 eV, against a gap of 3.87 eV without spin–orbit coupling. r²SCAN puts empty f bands too low and filled ones too high, so these results would be unreliable if the narrow f bands of La lay near a band edge, which this calculation doesn't tell.", "Within 0.3 eV of their bottom, the conduction bands have minima at the zone-boundary point k = (0, 0.5, 1) (3 valleys). Here k is in the reciprocal axes of the conventional cell. Valleys with a barrier of under 15 meV between them count as one.", "The highest power factor is sought among the dopings of 10¹⁷ to 10²¹ per cm³ that give the coefficient the carriers' own sign, and leave the Fermi level within 0.5 eV of the gap. At 900 K it is still rising at one of those limits."]}, "run_times": {"this_property": ["r²SCAN+SOC single point with band energies, 3 runs (4 atoms, 108 k-points): from 9 s (bands at 39 k-points) to 15 s (bands at 102 k-points) on 4 vCPUs (AMD EPYC), summing to 34 s.", "BoltzTraP2, band interpolation and Boltzmann transport (4 atoms, 7 bands, 167 irreducible k-points): 7 s on 4 vCPUs (AMD EPYC).", "BoltzTraP2, band interpolation and search for valleys (4 atoms, 7 bands, 167 irreducible k-points): 4 s on 4 vCPUs (AMD EPYC).", "Together these used 3.0 vCPU-minutes."]}}